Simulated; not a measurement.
{"fragment": "SiHCl", "formula": "SiHCl", "face": "NiSi(010)", "about": "Part of a network of reactions for the thermal atomic layer deposition of NiSi on itself. The slab was cut from the crystal at rev-vdW-DF2's lattice (a = 5.156, b = 3.364, c = 5.600 Å), and is 6.7 Å thick, with its lowest 40% of atoms held and Ni and Si outermost. In rev-vdW-DF2 its surface energy is 16% above that of the lowest face that was tried, (111), at chemical potentials midway between those of the film's equilibria with its two neighbouring solids. In rev-vdW-DF2's tests of this slab with Cl, CO and an adatom, a finer k-mesh than the energies' moved an energy of adsorption by up to 0.01 eV (0.9%), a wider cell (where the site was the same) by 0.05 eV (3.9%), and more held layers by 0.03 eV (2.3%), where the percentages are of those energies' mean size. Large adsorbates in the wide cell also shift the top atoms sideways, by up to 0.5 Å, which those tests don't cover. ", "method": "Plane-wave PAW DFT. rev-vdW-DF2 made the structures and vibrations, from starts that learned potentials proposed, and r²SCAN+rVV10, optB88-vdW and RPBE are single points on those structures. optB88-vdW is close kin to rev-vdW-DF2, so their agreement shows little, and RPBE has no dispersion, so it binds large fragments too weakly. A star marks what is adsorbed. Each fragment is alone in its cell on a clean face, where a film that grows is crowded and rough. Energies are electronic, with no zero-point energy unless they say so. The slab is Ni40Si40, with its lowest 32 atoms held, in a cell of 1.16 nm² by 22.5 Å, with a dipole correction. Its k-mesh is 2×2 shifted for structures and 3×3 shifted for energies, which are extrapolated from a Gaussian smearing of 0.2 eV. Each energy had a search for lower electronic states. rev-vdW-DF2's also tested for a magnet, and the other methods have spin only where it found one. Free molecules and solids were relaxed in rev-vdW-DF2 too, in cells and meshes of their own, and each method has one cutoff for them and the slab. Atoms count as bonded within 1.22 times the sum of their covalent radii plus 0.1 Å, and hollows of different stacking aren't told apart. Wavenumbers are with the slab held still, so by the reduced mass the stretch of a bond to one of its atoms is too low, by up to about half where that atom is much the lighter.", "search": "The learned potential PET-MAD relaxed 40 starts, which were made by docking it at random sites. It then tried 16 changes to the lowest. Another learned potential relaxed 96 more starts. DFT relaxed 4 of the proposed structures.", "known_errors": ["Against 9 binding energies of H, O and small molecules on Ru, Rh and Ir, derived from measurements, the mean absolute error was 0.33 eV (29% of the mean size) in rev-vdW-DF2, 0.49 (43%) in r²SCAN+rVV10, 0.33 (29%) in optB88-vdW and 0.29 (25%) in RPBE. In rev-vdW-DF2, all of them were too strong. RPBE's error is mostly that of NH₃ and two alkanes, which it binds too weakly or not at all. In rev-vdW-DF2, 7 differences between them of over 0.2 eV (0.61 on average) were 25% off, and 100% had the right sign. So rev-vdW-DF2 missed our pass mark (0.2 eV and 25%, with differences under 50% off and 85% right in sign). Trends between faces are barely tested. No measured case had a halogen, a precursor or a large ligand, or was on Mo or a compound.", "A random 75 early fragments were searched again, about three times as hard and from another seed. In rev-vdW-DF2 that found a state over 0.1 eV lower (3% of a mean formation energy) in 6 of them, by at most 0.8 eV. The larger ones among them had had about 50 to 65 starts on PET-MAD, where later ones have 112."], "first_starts_that_became_something_else_on_PET-MAD": {"SiH* + Cl*": 6}, "formation_energy_eV": {"reaction": "SiH4(g) + HCl(g) → SiHCl* + 2 H2(g)", "rev-vdW-DF2": -2.0, "r²SCAN+rVV10": -2.27, "optB88-vdW": -1.93, "RPBE": -1.46, "range": "0.81 eV, 42% of their mean size (0.34 eV without RPBE)", "signs": "agree"}, "in_rev-vdW-DF2": {"bonded": "Si to 1 Ni and 2 Si; H to 1 Ni", "bonds_to_the_slab_Å": {"Si1–Si(s)": [2.29, 2.33], "Si1–Ni(s)": [2.52], "H2–Ni(s)": [1.69]}, "own_bonds_Å": {"Si1–H2": 1.6, "Si1–Cl3": 2.08}, "bader_charge_e": -0.14, "bader_charges_e": {"Si1": 1.15, "H2": -0.55, "Cl3": -0.73}, "work_function_eV": {"clean": 5.01, "with_it": 5.18}, "d_band_centre_of_the_bonded_atoms_when_clean_eV": -1.77, "largest_move_of_a_slab_atom_Å": 0.15, "wavenumbers_cm-1": "53 64 149 242 331 515 535 1220 1520", "poses_and_their_eV_above_it_on_the_structures_mesh": [["Si to 1 Ni and 2 Si; H to 1 Ni", 0.0], ["Si to 2 Si; Cl to 1 Ni", 0.14], ["Si to 2 Ni and 2 Si; H to 1 Ni", 0.21], ["Si to 2 Ni and 1 Si; H to 1 Si", 0.28]], "structure_Å": "Si1 0.00 0.00 1.51; H2 -1.33 0.89 1.41; Cl3 0.21 -0.20 3.57; Si(s) 1.53 1.03 0.08; Si(s) -0.56 -1.67 0.04; Ni(s) -2.05 0.17 0.06"}, "run_times": ["a search for a fragment's poses with the learned potential PET-MAD (83 atoms): 200 s on 16 vCPUs (Intel Xeon).", "relaxations with a learned potential, and not DFT (83 atoms): 9 s on one shared H100.", "rev-vdW-DF2 relaxation of a slab, 5 runs (80 to 83 atoms): 40 to 232 s each on 16 vCPUs (AMD EPYC, Intel Xeon).", "rev-vdW-DF2 single point on a slab, with a search for lower electronic states, 3 runs (80 to 83 atoms): 25 to 311 s each on 16 vCPUs (AMD EPYC, Intel Xeon).", "r²SCAN+rVV10 single point on a slab, with a search for lower electronic states, 2 runs (80 to 83 atoms): 181 to 243 s each on 16 vCPUs (AMD EPYC, Intel Xeon).", "optB88-vdW single point on a slab, with a search for lower electronic states, 2 runs (80 to 83 atoms): 48 to 89 s each on 16 vCPUs (Intel Xeon).", "RPBE single point on a slab, with a search for lower electronic states, 2 runs (80 to 83 atoms): 28 to 52 s each on 16 vCPUs (AMD EPYC).", "rev-vdW-DF2 force constants of an adsorbate by finite differences in the DFT code (83 atoms): 581 s on 16 vCPUs (Intel Xeon)."]}